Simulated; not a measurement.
{"formula": "ZnSn2Br6", "space_group": "C2/c", "property": "relaxed structure and formation energy", "method": {"name": "r²SCAN+rVV10", "program": "dft", "known_error": "On crystals of molecules or chains in our tests, it missed measured formation enthalpies by 0.07 eV per atom and volumes by 3% on average. Its competing phases and elements may have used any of our builds. Put on one zero, their energies agreed within 0.13 meV per atom in nine of ten, but about one magnetic run in fifty ended in another state."}, "notes": ["A learned potential took the relaxation's first steps, and DFT finished it. No distortion of lower symmetry was looked for, except any that an order of spins or orbitals brings, so the crystal may be unstable against one.", "The values with spin–orbit coupling rest on a further run, with no atom moved. All the others leave it out.", "The hull is built from a list of measured and predicted phases of these elements, in the same method. Most of those were relaxed by a learned potential and then loosely by DFT, which in a few left the potential's cell as it was.", "A label such as Br1 counts that element's sites, in the structure's order.", "The formation energy is relative to hcp Zn, grey Sn and solid Br₂.", "Our list of phases has no other structure of this formula, so none was compared.", "The gap of a halide in r²SCAN+rVV10 is typically 25 to 35% too narrow, by our tests."], "caution": "Some of these results are doubtful; see the notes after them.", "structure": {"cell": {"a": 12.884, "b": 17.904, "c": 6.058, "beta": 122.34}, "sites": [["Zn", "4e", 0, 0.1789, 0.25], ["Sn", "8f", 0.1374, 0.4012, 0.1232], ["Br", "8f", 0.1108, 0.0947, 0.6221], ["Br", "8f", 0.1284, 0.2455, 0.1392], ["Br", "8f", 0.1584, 0.4193, 0.5906]], "relaxed_in": "r²SCAN+rVV10", "before_relaxation": {"source": "a calculated one from the Alexandria database", "space_group": "C2/c", "cell": {"a": 13.172, "b": 18.326, "c": 6.183, "beta": 117.31}, "sites": [["Zn", "4e", 0, 0.18, 0.25], ["Sn", "8f", 0.1489, 0.4007, 0.1691], ["Br", "8f", 0.11, 0.0971, 0.5913], ["Br", "8f", 0.1288, 0.2473, 0.1387], ["Br", "8f", 0.1296, 0.4165, 0.599]]}}, "values": {"formation_energy_eV_per_atom": -0.84, "energy_above_hull_meV_per_atom": 52, "cohesive_energy_eV_per_atom": 2.79, "band_gap_eV": 2.35, "gap_is_direct": false, "least_direct_gap_eV": 2.37, "density_g_per_cm3": 4.4, "volume_Å3_per_atom": 32.8, "magnetic_order": "none", "formation_energy_with_spin_orbit_eV_per_atom": -0.832, "band_gap_with_spin_orbit_eV": 2.3, "least_direct_gap_with_spin_orbit_eV": 2.32, "dimensions_of_bonding": 1, "is_polar": false, "nearest_neighbours_Å": {"Zn–Br": 2.41, "Sn–Br": 2.72}, "neighbours": {"Zn": "4 Br (2 at 2.41 and 2 at 2.44 Å) [ZnBr₄ tetrahedron, angles 101 to 121°]", "Sn": "6 Br (3 at 2.72 to 2.79 and 3 at 3.24 to 3.39 Å)", "Br1": "1 Zn at 2.44 Å and 1 Sn at 2.75 Å (Zn–Br–Sn 116°)", "Br2": "1 Zn at 2.41 Å and 1 Sn at 2.79 Å (Zn–Br–Sn 123°)", "Br3": "4 Sn (1 at 2.72 and 3 at 3.24 to 3.39 Å)"}, "shortest_distances_of_other_pairs_Å": {"Sn–Sn": 3.98}, "lowest_mixture_of_other_formulas": [{"formula": "SnBr2", "space_group": "Pnma", "share_of_atoms": 0.667, "formation_energy_eV_per_atom": -0.832, "structure_is_from": "the Materials Project"}, {"formula": "ZnBr2", "space_group": "I4_1/acd", "share_of_atoms": 0.333, "formation_energy_eV_per_atom": -1.011, "structure_is_from": "the Materials Project"}], "energy_above_that_mixture_meV_per_atom": 52}, "notes_on_the_results": {"notes": ["The crystal's relaxation moved far from the starting structure.", "Through its 4 Br, Zn shares corners with 4 Sn. Through its 6 Br, Sn shares edges with 5 Sn, and corners with 2 Zn and 2 Sn (Sn–Br–Sn 165°).", "The strongest bonds, judged by their lengths, form chains, and the shortest contact between those is Sn–Br at 3.24 Å.", "No moments survive from a start with parallel spins.", "The band gap is indirect, from a point near k = (0.64, 0, −0.5) to the zone-boundary point k = (0.5, 0.5, −0.5). At their nearest, the two edges' k-points lie 0.19 Å⁻¹ apart. The least direct gap lies at a point near k = (0.54, 0, −0.48). Here k is in the reciprocal axes of the conventional cell."]}, "run_times": {"relaxation_and_ground_state": ["The learned potential PET-MAD, first guess at the structure, which DFT may not use (18 atoms): 8 s on 4 vCPUs (AMD EPYC).", "r²SCAN+rVV10 single point (18 atoms, 16 k-points, spin-polarised): 9 s on 16 vCPUs (Intel Xeon).", "r²SCAN+rVV10 single point (18 atoms, 12 k-points): 11 s on 4 vCPUs (Intel Xeon).", "r²SCAN+rVV10 relaxation, 3 runs (18 atoms): from 15 s (72 k-points, 5 steps) to 23 s (16 k-points, 13 steps) on 16 vCPUs, summing to 57 s.", "r²SCAN+rVV10 single point with band energies, 4 runs (18 atoms, 16 k-points): from 7 s (bands at 10 k-points) to 21 s (bands at 54 k-points) on 16 vCPUs, summing to 54 s.", "r²SCAN+rVV10+SOC single point with band energies (18 atoms, 12 k-points, bands at 13 k-points): 32 s on 16 vCPUs (Intel Xeon).", "Together these used 42 vCPU-minutes."]}}